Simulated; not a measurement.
{"formula": "LiB6O9F", "space_group": "Pna2_1", "property": "refractive index and optical absorption", "method": {"name": "r²SCAN by independent particles, moved to HSE06's gap, without excitons, local fields, phonons or spin–orbit coupling", "program": "dft", "known_error": "In our tests on 54 crystals with direct gaps over 1.2 eV, it missed the refractive index measured below the gap by 3% on average, while Abbe numbers were about a quarter too high, and absorption near the edge was often only half the measured."}, "notes": ["The onsets share the error of HSE06's gap. In our tests on 19 crystals other than halides to which it gave over 6 eV, HSE06 missed the measured gap, mostly an edge of absorption, by 0.65 eV on average, and was usually too narrow.", "The remaining notes are on the crystal's structure and ground state.", "The gap in r²SCAN is typically 20 to 30% too narrow, by our tests."], "values": {"refractive_index_at_long_wavelengths": 1.52, "electronic_permittivity": 2.3, "refractive_index_at_589_nm": 1.53, "refractive_index_at_589_nm_by_polarisation": {"along a": 1.5, "along b": 1.55, "along c": 1.53}, "birefringence_at_long_wavelengths": 0.053, "birefringence_at_589_nm": 0.054, "abbe_number": 85, "onset_of_direct_absorption_at_1_per_μm_eV": 8.66, "onset_above_band_gap_eV": 0.3, "onset_of_direct_absorption_at_10_per_μm_eV": 9.11, "direct_absorption_at_589_nm_per_μm": 0, "efficiency_of_an_ideal_solar_cell_0.5_μm_thick_by_direct_absorption_percent": 0.0}, "structure": {"cell": {"a": 7.62, "b": 8.536, "c": 10.854}, "sites": [["Li", "4a", 0.2364, 0.1978, 0.0005], ["B", "4a", 0.043, 0.4028, 0.167], ["B", "4a", 0.051, 0.6562, 0.2597], ["B", "4a", 0.0627, 0.1497, 0.2586], ["B", "4a", 0.0992, 0.9123, 0.3783], ["B", "4a", 0.1283, 0.8951, 0.9271], ["B", "4a", 0.1354, 0.3914, 0.5876], ["O", "4a", 0.0625, 0.7954, 0.8393], ["O", "4a", 0.0677, 0.0442, 0.9374], ["O", "4a", 0.0647, 0.2906, 0.672], ["O", "4a", 0.0836, 0.5479, 0.5847], ["O", "4a", 0.101, 0.2495, 0.1613], ["O", "4a", 0.1066, 0.745, 0.3535], ["O", "4a", 0.1105, 0.5027, 0.2524], ["O", "4a", 0.1383, 0.0083, 0.2713], ["O", "4a", 0.2486, 0.3328, 0.5042], ["F", "4a", 0.2359, 0.9302, 0.4694]], "relaxed_in": "r²SCAN", "starting_structure": "a calculated one from the Materials Project"}, "ground_state": {"method": "r²SCAN", "program": "dft", "energy_above_hull_meV_per_atom": 0, "magnetic_order": "none"}, "notes_on_the_results": {"notes": ["Every transition is moved up by 1.17 eV, which makes the least direct gap 8.36 eV, as in HSE06. That is also its band gap.", "The transition across r²SCAN's least direct gap, at Γ, is forbidden or nearly so: its Kane energy 2|p|²/m is under 0.01 eV. The first transition at that point whose mean Kane energy is 1 eV or more lies 0.90 eV higher.", "Direct absorption that is under 1 per μm, but can still matter in a thick piece, begins at the least direct gap of 8.36 eV.", "Some polarisation reaches 1 per μm at 8.63 eV, and at 8.83 eV all of them do, a spread of 0.21 eV. By axis, it is first reached at 8.67 eV along a, 8.63 eV along b and 8.83 eV along c.", "Up to 15 eV, the mean ε₂, smoothed by 0.1 eV, has peaks of 2.4 at 10.0 eV and 2.1 at 10.8 eV."]}, "run_times": {"this_property": ["HSE06 single point with band energies (68 atoms, 8 k-points, bands at 4 k-points): 52 s on 16 vCPUs (AMD EPYC).", "r²SCAN single point with independent-particle optics (68 atoms, 24 k-points, 12-point k-mesh for the optics, 353 bands, k·p interpolation between the k-points): 61 s on 16 vCPUs (AMD EPYC).", "r²SCAN single point with independent-particle optics (68 atoms, 24 k-points, 1 k-point for the optics, 130 empty bands): 37 s on 16 vCPUs (AMD EPYC).", "Together these used 40 vCPU-minutes."]}}